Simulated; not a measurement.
{"formula": "LaAt4", "space_group": "P-1", "property": "electric field gradients and quadrupole couplings", "method": {"name": "r²SCAN+rVV10", "program": "dft", "known_error": "In our tests on 74 crystals, 83 quadrupole couplings of various elements lay typically 10% from the measured ones, and within 25% four times in five, though small ones can be far off."}, "notes": ["The gradients are for atoms at rest. Vzz is the tensor's principal value of largest size. A coupling is the size of eQVzz/h, for the isotope's tabulated quadrupole moment Q (Stone, IAEA, INDC(NDS)-0833, 2021). A site's number counts its element's sites in the structure's order.", "Spin–orbit coupling is left out, which can move the gradients at and beside At. In our tests it moved some heavy elements' by next to nothing, and Bi's in Bi₂Se₃ by over half.", "The remaining notes are on the crystal's structure and ground state.", "Nearly all the compounds of At from which the hull is built are copies of like elements' compounds, so a missing competing phase is likelier than usual.", "Spin–orbit coupling, left out unless a result names it, is strong in At. In our r²SCAN tests it raised four astatides' formation energies by 0.2 eV per At atom, lowered KAtF₄'s by as much, and narrowed the astatides' gaps by up to 0.9 eV.", "The gap in r²SCAN+rVV10 is typically 20 to 30% too narrow, by our tests.", "With spin–orbit coupling a gap in r²SCAN+rVV10 is usually too narrow, so it needn't be nearer the real one than the gap without."], "values": {"sites": {"La": {"Vzz_1e21_V_per_m2": -4.83, "asymmetry": 0.44, "Vzz_axis": "at 62° to its shortest bond (to At)", "isotope": "139La", "quadrupole_coupling_size_MHz": 24.0, "highest_NQR_line_MHz": 5.05}, "At1": {"Vzz_1e21_V_per_m2": 48.7, "asymmetry": 0.02}, "At2": {"Vzz_1e21_V_per_m2": -27.8, "asymmetry": 0.54}, "At3": {"Vzz_1e21_V_per_m2": 205, "asymmetry": 0.01}, "At4": {"Vzz_1e21_V_per_m2": -29.9, "asymmetry": 0.4}}}, "structure": {"cell": {"a": 7.991, "b": 8.548, "c": 8.361, "alpha": 68.05, "beta": 69.77, "gamma": 62.54}, "sites": [["La", "2i", 0.1486, 0.1999, 0.0034], ["At", "2i", 0.0963, 0.5835, 0.6695], ["At", "2i", 0.1595, 0.9986, 0.7389], ["At", "2i", 0.3192, 0.4685, 0.1211], ["At", "2i", 0.4153, 0.8579, 0.261]], "relaxed_in": "r²SCAN+rVV10", "starting_structure": "a guess, made by putting other elements into another crystal's structure, with its cell estimated from like compounds, by learned potentials and a fit to DFT's volumes"}, "ground_state": {"method": "r²SCAN+rVV10", "program": "dft", "energy_above_hull_meV_per_atom": 28, "magnetic_order": "none"}, "notes_on_the_results": {"notes": ["We haven't compared a gradient at At1, At2, At3 and At4 with measurement, so the known error doesn't cover it."]}, "run_times": {"this_property": ["r²SCAN+rVV10 single point with electric field gradients (10 atoms, 100 k-points): 59 s on 16 vCPUs (Intel Xeon)."]}}